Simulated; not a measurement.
{"reaction": "GeCl → Ge + Cl", "what": "Loss of Cl from germanium monochloride as a radical, in the gas", "about": "Each species is calculated as one uncharged molecule in vacuum, in its lowest form found, whatever its form in a real solid, liquid or vapour. Molecules are chosen to fill series, and some have never been made.", "series": ["Loss of Cl from MCl as a radical, in the gas", "Loss of X from GeX as a radical, in the gas", "Loss of Cl from GeClₙ as a radical, in the gas"], "method": {"program": "The DFT code, in Gaussian basis sets, with all electrons and scalar relativity (X2C).", "structures": "Shapes, conformers and spins were searched with the learned potential OrbMol-v2. The lowest few of each spin were then relaxed in PBE0-D3(BJ), which also gave the harmonic vibrations. That used x2c-TZVPPall on C and H, and the energies' basis on other atoms.", "energies": "Single points on those structures, each with a search for lower electronic states, in x2c-TZVPPall (quadruple zeta from K on) with added diffuse functions, and with no counterpoise correction. Open shells are unrestricted, and so is a singlet where that lowers it. Each species has the spin that is lowest in ωB97M-V, which is the main method. ωB97M(2) is a double hybrid.", "CCSD(T)": "On restricted Hartree–Fock orbitals, in x2c-TZVPPall, plus MP2's change on going to x2c-QZVPPall with added diffuse functions. Hf to Hg instead have cc-pwCVTZ-PP and cc-pwCVQZ-PP, with core potentials. The valence is correlated, with any shells just under it, and the rest is frozen. It isn't extrapolated to a complete basis.", "thermal_terms": "An ideal gas at 1 bar, of rigid rotors with PBE0-D3(BJ)'s unscaled harmonic vibrations. The entropy of modes under about 100 cm⁻¹ is damped by Grimme's formula. Only one conformer counts, so entropies and free energies of floppy molecules are rough. All the methods share these terms, and the spin–orbit shift.", "charges_and_bond_orders": "Intrinsic charges and spin populations come from the DFT code's own form of intrinsic atomic orbitals, and bond orders are Wiberg–Mayer indices in similar orbitals.", "spin_orbit_coupling": "Only degenerate radicals' first-order lowering is counted, from their PBE0 orbitals, or for a free atom from the DFT code's built-in PBE atom."}, "check_against_measurements": "On 36 measured main-group bond enthalpies (nearly all to H, halogens or alkyls, and none of them to Ga or In), ωB97M-V is off by a mean of 10 kJ/mol (3.1%), and passes the marks that were set beforehand. Its changes between like molecules are 18% off, and 40 of the 40 clear ones have the right sign. The other methods' mean errors are PBE0-D3(BJ) 4.7% on 39, r²SCAN-D4 5.4% on 39, ωB97M(2) 3.3%, CCSD(T) 3.3% on 38. Cases that the two ωB97M functionals were probably fitted to don't count for those.", "check_of_the_search": "Of 139 random reactions that were searched again, with 2.5 times the effort and other random starts, 0 of 263 species and 2 of 32 saddles came out over 4 kJ/mol lower. The largest fall in a barrier was 41 kJ/mol (13%). The reaction enthalpies moved by a mean of 0.1 kJ/mol (0.04%). That leaves out 1 whose repeat hadn't ended.", "products_less_reactants": {"enthalpy_at_298_K_kJ_per_mol": {"ωB97M-V": 390.0, "PBE0-D3(BJ)": 392.7, "r²SCAN-D4": 399.6, "ωB97M(2)": 386.6, "CCSD(T)": 377.5}, "agreement": "The 5 values agree on its sign. They span 22 kJ/mol, or 6% of ωB97M-V's.", "its_parts_kJ_per_mol": {"ωB97M-V electronic energy": 398.4, "spin–orbit shift": -10.0, "PBE0-D3(BJ) zero-point energy": -2.4, "heating to 298 K": 4.0}, "PBE0-D3(BJ)_entropy_at_298_K_J_per_mol_K": 87, "ωB97M-V_Gibbs_energy_at_1_bar_kJ_per_mol": {"298 K": 364, "500 K": 346, "700 K": 326}, "D3(BJ)_dispersion's_part_of_PBE0's_value_kJ_per_mol": 3.2}, "the_broken_bond_in_PBE0-D3(BJ)": {"ligand": "Cl", "distances_Å": {"Ge–Cl": 2.172}, "bond_order": 1.15, "relaxed_force_constant_N_per_m": 225, "ligand's_intrinsic_charge_e": -0.29, "ligand's_Bader_charge_e": -0.58, "electronic_energy_to_part_the_unrelaxed_fragments_kJ_per_mol": 400, "their_relaxation_afterwards_kJ_per_mol": {"the rest": 0, "the ligand": 0}}, "ceilings_on_the_rate": {"method": "A rough ceiling, as no path was searched: the equilibrium constant, times the rate at which the two products would rejoin if every collision of hard spheres 5 Å across did so, and at most kT/h. A barrier to rejoining, a change of spin or the need to line up makes the real rate lower, perhaps by powers of ten. It's the forward rate alone, in the high-pressure limit, so a small molecule at a reactor's pressure can be far slower, and a surface far faster. The rates aren't checked against measurements, and an error of 10 kJ/mol changes one 8-fold at 300 °C. The methods share their entropies, whose error can be tenfold too, and isn't in the spread.", "200 °C": {"log10_of_the_rate_per_s": {"ωB97M-V": -28.6, "PBE0-D3(BJ)": -28.9, "r²SCAN-D4": -29.6, "ωB97M(2)": -28.2, "CCSD(T)": -27.2}, "spread_across_methods_in_powers_of_ten": 2.4, "in_ωB97M-V": {"set_by": "the products' parting", "ΔH_kJ_per_mol": 393, "log10_of_the_prefactor_of_exp(−ΔH/RT)_per_s": 14.8}}, "300 °C": {"log10_of_the_rate_per_s": {"ωB97M-V": -21.0, "PBE0-D3(BJ)": -21.3, "r²SCAN-D4": -21.9, "ωB97M(2)": -20.7, "CCSD(T)": -19.9}, "spread_across_methods_in_powers_of_ten": 2.0, "in_ωB97M-V": {"set_by": "the products' parting", "ΔH_kJ_per_mol": 394, "log10_of_the_prefactor_of_exp(−ΔH/RT)_per_s": 14.9}}, "400 °C": {"log10_of_the_rate_per_s": {"ωB97M-V": -15.7, "PBE0-D3(BJ)": -15.9, "r²SCAN-D4": -16.5, "ωB97M(2)": -15.5, "CCSD(T)": -14.7}, "spread_across_methods_in_powers_of_ten": 1.7, "in_ωB97M-V": {"set_by": "the products' parting", "ΔH_kJ_per_mol": 395, "log10_of_the_prefactor_of_exp(−ΔH/RT)_per_s": 14.9}}}, "species": [{"species": "GeCl", "name": "germanium monochloride", "formula": "ClGe", "spin": "doublet", "⟨S²⟩_in_ωB97M-V": 0.753, "spins_tried": ["doublet", "quartet"], "starts_relaxed": {"by the learned potential": 18, "by DFT, until clearly higher": 2}, "in_PBE0-D3(BJ)": {"bonds_to_the_centre": [{"ligand": "Cl", "count": 1, "distances_Å": {"Ge–Cl": 2.172}, "bond_order": 1.15, "relaxed_force_constant_N_per_m": 225, "ligand's_intrinsic_charge_e": -0.29}], "centre's_charge_e": {"intrinsic": 0.29, "Bader": 0.58}, "centre's_intrinsic_spin_population": 0.96, "dipole_moment_D": 1.69, "highest_filled_level_eV": -5.18, "orbital_gap_eV": 2.05, "zero_point_energy_kJ_per_mol": 2.4, "entropy_at_298_K_J_per_mol_K": 246, "strongest_harmonic_infrared_bands_[cm⁻¹,km/mol]": [[401, 72]], "atoms_Å": "Ge 0.000 0.000 0.000; Cl 1.700 -0.181 -1.340"}}, {"species": "Ge", "name": "germanium atom", "formula": "Ge", "spin": "triplet", "⟨S²⟩_in_ωB97M-V": 2.003, "spins_tried": ["singlet", "triplet"], "electronic_energies_of_other_low_spins_over_this_one_kJ_per_mol": {"broken-symmetry singlet (a mixture of spins, with ⟨S²⟩ = 1.01 in ωB97M-V)": {"ωB97M-V": 26.8, "PBE0-D3(BJ)": 28.4, "r²SCAN-D4": 23.5, "ωB97M(2)": 31.8}}, "in_PBE0-D3(BJ)": {"centre's_intrinsic_spin_population": 2.0, "dipole_moment_D": 0.0, "highest_filled_level_eV": -5.38, "orbital_gap_eV": 2.08, "zero_point_energy_kJ_per_mol": 0.0, "entropy_at_298_K_J_per_mol_K": 168, "atoms_Å": "Ge 0.000 0.000 0.000"}}, {"species": "Cl", "name": "chlorine atom", "formula": "Cl", "smiles": "[Cl]", "spin": "doublet", "⟨S²⟩_in_ωB97M-V": 0.752}], "run_times": ["search over shapes, conformers and spins, with the learned potential OrbMol-v2 (2 atoms): 8 s on 4 vCPUs (AMD EPYC).", "PBE0-D3(BJ) relaxations and vibrations, in the DFT code, 3 runs (1 to 2 atoms): 5 to 25 s each on 4 vCPUs (AMD EPYC, Intel Xeon).", "single points in four functionals, with PBE0's charges and bond orders, in the DFT code, 4 runs (1 to 2 atoms): 7 to 24 s each on 4 vCPUs (AMD EPYC, Intel Xeon).", "CCSD(T) in a triple-zeta basis, and MP2 in a quadruple-zeta one, in the DFT code, 3 runs (1 to 2 atoms): 4 to 9 s each on 4 vCPUs (AMD EPYC).", "PBE0-D3(BJ) single points of the two unrelaxed fragments, in the DFT code (1 atoms): 7 s on 4 vCPUs (AMD EPYC)."]}